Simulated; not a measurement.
{"formula": "BaSeS2", "space_group": "C2/c", "property": "band gap", "method": {"name": "HSE06, without phonons or spin–orbit coupling, but for the values that name the coupling", "program": "dft", "known_error": "In our tests on 150 semiconductors to which it gave 1 to 4 eV, HSE06 missed the measured gap by 0.3 eV on average, and was up to about 1 eV too narrow in ionic ones."}, "notes": ["HSE06's band edges were sought on its k-mesh, at points where the ground state's bands lie at or near their edges, and where its own levels pointed to a narrower gap. So a place that symmetry doesn't fix is usually taken from those bands, and is only rough.", "Coordinates of k are in the reciprocal axes of the conventional cell."], "caution": "The crystal's structure or ground state is in some doubt; see the notes after the results.", "structure": {"cell": {"a": 6.628, "b": 9.557, "c": 7.097, "beta": 80.9}, "sites": [["Ba", "4e", 0, 0.1974, 0.25], ["Se", "4e", 0, 0.7988, 0.25], ["S", "8f", 0.2366, 0.0676, 0.5749]], "relaxed_in": "r²SCAN+rVV10", "starting_structure": "a calculated one from the Alexandria database"}, "values": {"band_gap_eV": 1.61, "gap_type": "indirect", "valence_top_at": "Γ", "conduction_bottom_at": "zone-boundary point k = (0, 1, 0)", "least_direct_gap_eV": 1.94, "least_direct_gap_at": "near k = (0, 0.91, 0)", "band_gap_with_spin_orbit_eV": 1.61}, "ground_state": {"method": "r²SCAN+rVV10", "program": "dft", "energy_above_hull_meV_per_atom": 90, "band_gap_eV": 0.89, "magnetic_order": "none"}, "notes_on_the_results": {"notes": ["Spin–orbit coupling doesn't change the gap in r²SCAN on this structure, and so is taken not to change HSE06's.", "The remaining notes are on the crystal's structure and ground state.", "The crystal's relaxation moved far from the starting structure.", "The crystal lies 90 meV per atom above another structure of this formula, one from OQMD in space group P-42_1m."]}, "run_times": {"this_property": ["HSE06 single point with band energies (8 atoms, 63 k-points, bands at 3 k-points): 19 s on 16 vCPUs (AMD EPYC).", "r²SCAN single point, 2 runs (8 atoms): 8 s (48 k-points) and 17 s (192 k-points) on 4 vCPUs (AMD EPYC).", "r²SCAN single point with band energies (8 atoms, 120 k-points, bands at 150 k-points): 8 s on 16 vCPUs (AMD EPYC).", "r²SCAN single point with band energies, 2 runs (8 atoms, 120 k-points): 12 s (bands at 15 k-points) and 13 s (bands at 10 k-points) on 4 vCPUs (AMD EPYC).", "r²SCAN+SOC single point with band energies (8 atoms, 63 k-points, with a search for the band edges over many further k-points): 13 s on 16 vCPUs (AMD EPYC).", "Together these used 14 vCPU-minutes.", "Of these, the runs added for a study of the band edges with spin–orbit coupling (methods run: r²SCAN, r²SCAN+SOC) used 8.9 vCPU-minutes.", "A calculation may also rest on runs that weren't added for it."]}}